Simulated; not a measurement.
{"formula": "Ca2Pd2Au3", "space_group": "C2/m", "property": "relaxed structure and formation energy", "method": {"name": "r²SCAN", "program": "dft", "known_error": "On alloys and other crystals with few anions or none in our tests, it missed measured formation enthalpies by 0.05 eV per atom and volumes by 1.5% on average. Its competing phases and elements may have used any of our builds. Put on one zero, their energies agreed within 0.13 meV per atom in nine of ten, but about one magnetic run in fifty ended in another state."}, "notes": ["A learned potential took the relaxation's first steps, and DFT finished it. No distortion of lower symmetry was looked for, except any that an order of spins or orbitals brings, so the crystal may be unstable against one.", "The values with spin–orbit coupling rest on a further run, with no atom moved. All the others leave it out.", "The hull is built from a list of measured and predicted phases of these elements, in the same method. Most of those were relaxed by a learned potential and then loosely by DFT, which in a few left the potential's cell as it was.", "In our tests the cohesive energies of 22 transition metals missed by 0.4 eV per atom on average, and a compound carries its elements' errors in proportion.", "The states at the Fermi level are averaged over about 0.1 eV.", "A label such as Au1 counts that element's sites, in the structure's order.", "The formation energy is relative to fcc Ca, fcc Pd (ferromagnetic in r²SCAN, unlike the real metal; the moments lower that metal by about 10 meV per Pd atom) and fcc Au.", "Our list of phases has no other structure of this formula, so none was compared."], "structure": {"cell": {"a": 9.742, "b": 4.483, "c": 7.01, "beta": 112.34}, "sites": [["Ca", "4i", 0.3583, 0, 0.2339], ["Pd", "4i", 0.3604, 0, 0.8029], ["Au", "2a", 0, 0, 0], ["Au", "4i", 0.1226, 0, 0.438]], "relaxed_in": "r²SCAN", "before_relaxation": {"source": "a calculated one from the Alexandria database", "space_group": "C2/m", "cell": {"a": 9.833, "b": 4.511, "c": 7.082, "beta": 111.9}, "sites": [["Ca", "4i", 0.3588, 0, 0.2337], ["Pd", "4i", 0.3596, 0, 0.8036], ["Au", "2a", 0, 0, 0], ["Au", "4i", 0.1236, 0, 0.4384]]}}, "values": {"formation_energy_eV_per_atom": -0.686, "energy_above_hull_meV_per_atom": 13, "cohesive_energy_eV_per_atom": 3.92, "band_gap_eV": 0.0, "states_at_fermi_level_per_eV_per_atom": 0.32, "unenhanced_sommerfeld_coefficient_mJ_per_K2_per_mol_of_atoms": 0.76, "density_g_per_cm3": 10.37, "volume_Å3_per_atom": 20.23, "magnetic_order": "none", "formation_energy_with_spin_orbit_eV_per_atom": -0.687, "band_gap_with_spin_orbit_eV": 0.0, "states_at_fermi_level_with_spin_orbit_per_eV_per_atom": 0.33, "dimensions_of_bonding": 3, "is_polar": false, "nearest_neighbours_Å": {"Pd–Au": 2.71, "Ca–Pd": 2.85}, "neighbours": {"Ca": "4 Pd (1 at 2.85 and 3 at 3.03 Å), 8 Au at 3.13 to 3.37 Å and 1 Ca at 3.70 Å", "Pd": "5 Au (2 at 2.71, 1 at 2.72 and 2 at 2.85 Å), 4 Ca (1 at 2.85 and 3 at 3.03 Å) and 1 Pd at 3.05 Å", "Au1": "4 Pd at 2.71 Å, 2 Au at 2.84 Å and 6 Ca (2 at 3.24 and 4 at 3.37 Å) [distorted icosahedron]", "Au2": "3 Pd (1 at 2.72 and 2 at 2.85 Å), 4 Au (2 at 2.84 and 2 at 3.21 Å) and 5 Ca (1 at 3.13, 2 at 3.17 and 2 at 3.30 Å) [distorted cuboctahedron]"}, "lowest_mixture_of_other_formulas": [{"formula": "Ca2Pd3Au4", "space_group": "Fmmm", "share_of_atoms": 0.429, "formation_energy_eV_per_atom": -0.624, "structure_is_from": "Alexandria"}, {"formula": "CaAu2", "space_group": "Imma", "share_of_atoms": 0.286, "formation_energy_eV_per_atom": -0.763, "structure_is_from": "the Materials Project"}, {"formula": "Ca2Pd3Au", "space_group": "R-3m", "share_of_atoms": 0.286, "formation_energy_eV_per_atom": -0.747, "structure_is_from": "Alexandria"}], "energy_above_that_mixture_meV_per_atom": 13}, "notes_on_the_results": {"notes": ["The relaxed crystal is itself among the listed phases, one from Alexandria.", "No lower state came from starting with parallel spins."]}, "run_times": {"relaxation_and_ground_state": ["The learned potential PET-MAD, first guess at the structure, which DFT may not use (7 atoms): 8 s on 4 vCPUs (Intel Xeon).", "r²SCAN single point, 4 runs (7 atoms): from 12 s (72 k-points, spin-polarised) to 21 s (240 k-points, spin-polarised, light settings) on 4 vCPUs (AMD EPYC), summing to 62 s.", "r²SCAN single point (7 atoms, 756 k-points): 12 s on 16 vCPUs (AMD EPYC).", "r²SCAN relaxation (7 atoms, 288 k-points, 6 steps): 16 s on 16 vCPUs (AMD EPYC).", "r²SCAN single point with band energies (7 atoms, 324 k-points, bands at 432 k-points): 11 s on 16 vCPUs (AMD EPYC).", "r²SCAN single point with density of states (7 atoms, 147 k-points, 1,176-point k-mesh for the density of states): 9 s on 16 vCPUs (AMD EPYC).", "r²SCAN+SOC single point with density of states (7 atoms, 147 k-points, 1,176-point k-mesh for the density of states): 46 s on 16 vCPUs (AMD EPYC).", "Together these used 30 vCPU-minutes."]}}